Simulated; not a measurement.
{"formula": "SrCaMn2O6", "space_group": "Cmmm", "property": "effective masses", "method": {"name": "r²SCAN+U without spin–orbit coupling or phonons, as the bare bands' conductivity masses, averaged over each edge's carriers at 300 K", "program": "The DFT code and BoltzTraP2 26.3.1", "known_error": "We have no test on magnets, whose masses depend strongly on the functional and the U."}, "notes": ["A carrier's mass is the harmonic mean over directions.", "The distance to the next band is the least at one k-point, among the states within 0.1 eV of the edge.", "The moments are held in their order, which a real crystal may have lost at 300 K. Another order, even of nearly the same energy, can halve or double a heavy mass.", "These masses can depend strongly on the U, and with the same U two codes differed by a quarter in one of our tests. Real carriers in such a crystal may hop as small polarons, which are left out.", "The remaining notes are on the crystal's structure and ground state.", "In our tests on oxides, the gap in r²SCAN with a U missed measured ones by 0.5 eV on average, and was about as often too wide as too narrow.", "r²SCAN+U can choose the wrong magnetic order, or give one to a crystal that really has none."], "caution": "Some of these results are doubtful; see the notes after them.", "values": {"electron_mass_mₑ": 0.45, "electron_masses_by_direction_mₑ": {"along b": 0.34, "along a": 0.44, "along c": 0.69}, "electron_density_of_states_mass_mₑ": 2.4, "effective_density_of_conduction_states_at_300_K_per_cm3": 9.3e+19, "distance_to_the_next_conduction_band_of_its_spin_eV": 0.0, "hole_mass_mₑ": 1.5, "hole_masses_by_direction_mₑ": {"along c": 0.87, "along a": 1.9, "along b": 3.6}, "hole_density_of_states_mass_mₑ": 2.6, "effective_density_of_valence_states_at_300_K_per_cm3": 1.1e+20, "distance_to_the_next_valence_band_of_its_spin_eV": 0.0}, "structure": {"cell": {"a": 7.449, "b": 7.539, "c": 3.798}, "sites": [["Sr", "2a", 0, 0, 0], ["Ca", "2b", 0.5, 0, 0], ["Mn", "4f", 0.25, 0.25, 0.5], ["O", "4e", 0.25, 0.25, 0], ["O", "4h", 0.2869, 0, 0.5], ["O", "4j", 0, 0.2213, 0.5]], "relaxed_in": "r²SCAN+U (U = 1.7 eV on Mn)", "starting_structure": "a calculated one from the Materials Project"}, "ground_state": {"method": "r²SCAN+U", "program": "dft", "energy_above_hull_meV_per_atom": 50, "magnetic_order": "antiferromagnetic"}, "notes_on_the_results": {"notes": ["The gap of these bands, 0.97 eV, is well under HSE06's, 2.04, but HSE06 can overstate the gaps of such compounds, so either may be the nearer.", "The magnetic cell is twice as large as the crystal's primitive cell. That folds the bands, so the next band can be the same one, brought from another wavevector.", "The remaining notes are on the crystal's structure and ground state.", "Another structure of this formula, one from the Materials Project in space group Pmc2_1, lies 9 meV per atom below the crystal."]}, "run_times": {"this_property": ["r²SCAN+U single point with band energies, 6 runs (20 atoms, 192 k-points, spin-polarised): from 18 s (bands at 55 k-points) to 2.3 min (bands at 320 k-points) on 16 vCPUs (AMD EPYC), summing to 5.7 min.", "BoltzTraP2, band interpolation and Boltzmann transport (20 atoms, 16 bands, 788 irreducible k-points): 33 s on 4 vCPUs (AMD EPYC).", "Together these used 93 vCPU-minutes."]}}